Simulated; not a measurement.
{"formula": "Ni2MnGa", "space_group": "Fm-3m", "property": "relaxed structure and ground state", "method": {"name": "B3LYP", "program": "dft", "in_general": "The crystal is relaxed with density functional theory in a plane-wave PAW code, using B3LYP, a hybrid functional that was fitted to molecules, with a fifth of exact exchange, with spin. DFT starts from a learned potential's guess (PET-MAD or PET-OMat) where that lies near the starting structure, and from the starting structure too where the guess goes far. A few collinear magnetic orders are tried wherever a moment survives, and the relaxation keeps the starting symmetry unless such an order lowers it. All this is at 0 K, for perfectly ordered crystals, without zero-point energy, spin–orbit coupling, a Hubbard U or long-range dispersion forces. Here r²SCAN relaxes each crystal first and searches its magnetic orders. B3LYP then relaxes it again on a coarser k-mesh, and its energy is corrected to the usual mesh by the change that r²SCAN shows between the two. In HSE06, where we tested it, that leaves an error of about 2 meV per atom in an insulator, and up to 20 in a metal. Where both functionals give a crystal no moments and a gap of over 0.15 eV, and r²SCAN shows that the coarser mesh displaces its structure, that is corrected in the same way.", "caveats": ["Elemental Ni's magnetic order and energy are in doubt, since its d orbitals have several states. In our tests in HSE06, a ferromagnet of lower symmetry lay 0.05 eV per atom below the cubic one that was compared.", "In a magnetic alloy or element, B3LYP has several states of the d orbitals, and one of lower symmetry may lie below this one. In our tests in HSE06 one did in four of eight such metals, by 0.04 to 0.21 eV per atom. Opposed spins can themselves lower the symmetry and reach such a state, so the difference between the two orders may be off by as much."]}, "notes": ["In a magnetic alloy or element, B3LYP has several states of the d orbitals, and one of lower symmetry may lie below this one. In our tests in HSE06 one did in four of eight such metals, by 0.04 to 0.21 eV per atom. Opposed spins can themselves lower the symmetry and reach such a state, so the difference between the two orders may be off by as much.", "B3LYP began from r²SCAN's result, and ran on a coarser k-mesh. Its energy is corrected to the usual mesh by the change that r²SCAN shows between the two, which in a metal leaves it uncertain by 5 to 20 meV per atom.", "Elemental Ni's magnetic order and energy are in doubt, since its d orbitals have several states. In our tests in HSE06, a ferromagnet of lower symmetry lay 0.05 eV per atom below the cubic one that was compared."], "values": {"volume_Å3_per_atom": 12.89, "density_g_per_cm3": 7.8, "formation_energy_eV_per_atom": -0.387, "band_gap_eV": 0.0, "magnetic_order": "ferromagnetic", "net_spin_moment_μB_per_formula_unit": 5.45, "largest_atomic_spin_moment_μB": 3.98}, "structure": {"cell": {"a": 5.908}, "sites": [["Ni", "8c", 0.25, 0.25, 0.25], ["Mn", "4a", 0, 0, 0], ["Ga", "4b", 0.5, 0.5, 0.5]], "relaxed_in": "B3LYP", "starting_structure": "a calculated one from the Materials Project", "before_relaxation": {"space_group": "Fm-3m", "cell": {"a": 5.768}, "sites": [["Ni", "8c", 0.25, 0.25, 0.25], ["Mn", "4a", 0, 0, 0], ["Ga", "4b", 0.5, 0.5, 0.5]]}}, "notes_on_the_results": {"notes": ["Relaxed Ni₂MnGa: space group Fm-3m, 4 atoms in the primitive cell, 12.89 Å³ per atom, 7.80 g/cm³", "Neighbours: Ni has 4 Mn at 2.56 Å, 4 Ga at 2.56 Å and 6 Ni at 2.95 Å. Mn has 8 Ni at 2.56 Å and 6 Ga at 2.95 Å. Ga has 8 Ni at 2.56 Å and 6 Mn at 2.95 Å.", "Formation energy: −0.387 eV per atom, from ferromagnetic fcc Ni (space group Fm-3m), antiferromagnetic δ-Mn (space group Im-3m, not its usual form) and α-Ga (space group Cmce).", "Magnetism: ferromagnetic, with a net moment of 5.45 μB per formula unit (μ₀M = 1.233 T). The moments within atomic spheres, whose radii are about 0.4 of each atom's shortest bond and so grow with it, are Ni 0.75, Mn 3.98 μB. r²SCAN searched the magnetic orders from six collinear starts, and its best with opposed spins was then relaxed in B3LYP too. In B3LYP that lies 46 meV per Ni or Mn atom above parallel spins, give or take 27 on these k-meshes. In r²SCAN itself, the best order with opposed spins lies 40 meV per Ni or Mn atom above parallel spins.", "r²SCAN had relaxed the crystal to 12.00 Å³ per atom.", "Band gap (B3LYP): none, so it is a metal."]}, "run_times": {"this_calculation": ["r²SCAN single point, 13 runs (spin-polarised): from 6 s (4 atoms, 9×9×9 k-mesh, light settings) to 70 s (8 atoms, 864 k-points) on 4 vCPUs, summing to 5.6 min.", "r²SCAN single point, 2 runs (16 atoms, spin-polarised): 20 s (256 k-points, light settings) and 56 s (432 k-points) on 16 vCPUs.", "r²SCAN relaxation (4 atoms, 9×9×9 k-mesh, spin-polarised, 4 steps): 34 s on 4 vCPUs (Intel Xeon).", "r²SCAN relaxation, 3 runs (spin-polarised): from 14 s (4 atoms, 16×16×16 k-mesh, 4 steps) to 91 s (16 atoms, 256 k-points, 5 steps) on 16 vCPUs, summing to 2.5 min.", "B3LYP single point, 4 runs (spin-polarised): from 1.7 min (4 atoms, 8×8×8 k-mesh) to 6.9 min (8 atoms, 256 k-points) on 16 vCPUs, summing to 15 min.", "B3LYP relaxation, 2 runs (spin-polarised): 6.3 min (4 atoms, 8×8×8 k-mesh, 6 steps) and 23 min (8 atoms, 256 k-points, 5 steps) on 16 vCPUs (Intel Xeon).", "Together these used 13 vCPU-hours."]}}